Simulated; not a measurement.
{"formula": "Ta2FeCo9", "space_group": "P4/mmm", "property": "optical response and colour of a metal", "method": {"name": "r²SCAN", "program": "dft", "known_error": "In our tests on 21 metals, its reflectance near 633 nm missed the measured one by 4 percentage points in the median, but by 19 to 28 in copper, TiN and AuAl₂, and in an earlier test by 38 in VN."}, "notes": ["The spectrum is that of independent particles, without local fields or spin–orbit coupling. The free electrons' damping isn't calculated, but taken as 0.1 eV. The transitions between bands are smeared by 0.1 eV, and their lifetimes, which would smooth peaks and dips, are left out.", "A reflectance is a flat surface's at normal incidence, and the colour is that of its mirror reflection in daylight. They and ε are means over polarisations. The film is free-standing and has that mean ε, and the sunlight is AM1.5G. The sphere is far smaller than the wavelength, and a value for a range is a mean over photon energy.", "These are the figures of the magnetic order that is given, and can change much with that order. The plasma energy and colour can be far off if the moments are false.", "The lowest plasmon is taken as the first energy at which ε₁ rises through zero with an ε₂ under 2, or under 5 if that zero is sharp. The strongest peak of energy loss can lie far higher. Over 8 eV ε₁ often grazes zero, so the plasmon can be many eV wide, and another zero could have counted. Its energy hasn't been tested against measurement.", "The remaining notes are on the crystal's structure and ground state.", "r²SCAN puts the magnetic metals Cr, Fe and Co too low in energy beside many of their compounds, so one that has been made can seem unstable, most of all where that element is among its competing phases.", "r²SCAN can give a metal moments that are too large, or that the real one lacks, and can choose the wrong order."], "values": {"unscreened_plasma_energy_of_free_electrons_eV": 3.41, "least_unscreened_plasma_energy_over_polarisations_eV": 2.77, "polarisation_of_plasmon_and_onset": "across c", "lowest_plasmon_eV": 16.47, "interband_onset_eV": null, "reflectance_percent": {"450 nm": 61, "550 nm": 61, "633 nm": 63, "650 nm": 62}, "permittivity_at_633_nm": {"ε1": 3.2, "ε2": 40}, "interband_ε2": {"0.5 eV": 49, "0.75 eV": 48, "1 eV": 41, "1.25 eV": 47, "1.5 eV": 45, "2 eV": 39, "3 eV": 24, "5 eV": 8.2}, "colour_CIELAB": {"L*": 83, "a*": 1, "b*": 1, "C*": 2}, "sunlight_absorbed_by_an_opaque_piece_percent": 38, "daylight_through_a_10_nm_film_percent": 12, "width_of_hyperbolic_range_eV": 0.0, "absorption_of_a_small_sphere_in_water_um2_per_um3": {"400 to 700 nm": 8.9, "700 to 1350 nm": 2.9}, "mean_interband_ε2_from_800_to_2500_nm": 46}, "structure": {"cell": {"a": 3.59, "c": 10.859}, "sites": [["Ta", "2g", 0, 0, 0.3349], ["Fe", "1a", 0, 0, 0], ["Co", "1c", 0.5, 0.5, 0], ["Co", "2e", 0, 0.5, 0.5], ["Co", "2h", 0.5, 0.5, 0.3317], ["Co", "4i", 0, 0.5, 0.1574]], "relaxed_in": "r²SCAN", "starting_structure": "a calculated one from the Alexandria database"}, "ground_state": {"method": "r²SCAN", "program": "dft", "energy_above_hull_meV_per_atom": 64, "magnetic_order": "ferromagnetic"}, "notes_on_the_results": {"notes": ["The free electrons' plasma energy is 3.41 eV (3.7 across c and 2.8 along c). The plasmon is given for light polarised across c, where the crystal conducts best. That polarisation's ε₁ first rises through zero at 0.48 eV, but with an ε₂ of 53 that is too damped to count as a plasmon. The lowest zero that is sharp, or has little loss, is the plasmon at 16.47 eV.", "For light polarised across c, the ε₂ of the transitions between bands is already over 1 at 0.3 eV, the lowest energy that is looked at, so no onset is given. A clear window, in which it stays under 1 just above the plasmon, is looked for only where the plasmon lies under 5 eV.", "At 633 nm, by axis, ε is 5.5 + 40i across c and −1.4 + 39i along c. Depending on the polarisation, it reflects 62% across c and 64% along c, a contrast of 2 points.", "The absorption of a small sphere of it in water has no strong, clear peak between 0.5 and 5 eV, but rises to 60 μm² per μm³ by 5 eV. The sphere's plasmon needs ε₁ near −3.5 and a small ε₂.", "From 1.91 eV to 2.43 eV, ε₁ is negative for one polarisation and positive for another, and that is the widest of several such stretches. But to count as hyperbolic it has to be larger in size than ε₂ in both, and no such range is 0.05 eV wide. Within that stretch it comes nearest at 2.00 eV, where ε is 3.4 + 39i across c and −3.2 + 38i along c."]}, "run_times": {"this_property": ["r²SCAN single point with independent-particle optics (12 atoms, 588 k-points, 147-point k-mesh for the optics, 210 bands, k·p interpolation between the k-points, spin-polarised): 2.0 min on 16 vCPUs (Intel Xeon)."]}}